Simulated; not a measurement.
{"formula": "GeI2", "space_group": "P6_3mc", "property": "one free layer's structure and bands, and the energy to peel it off the crystal", "method": {"name": "r²SCAN+rVV10, with HSE06 for the gap that is marked so", "program": "dft", "known_error": "In our tests its exfoliation energies lay within the wide scatter of measurements for three crystals and 35% under the one measurement for a fourth, the gaps of 11 monolayers were on average a fifth narrower than tunnelling spectra give on a substrate (which itself narrows them), and the ionisation energies of three dichalcogenides were within 0.15 eV of the usual values on a substrate, so that with the narrow gaps their affinities came out 0.4 to 0.6 eV too large, while wide-gap BN's ionisation energy was 1.5 eV too small. Those tests were all without HSE06."}, "notes": ["The layer's other figures leave out spin–orbit coupling.", "The shortest contact between the crystal's layers is I–I.", "The layer was relaxed with about 14 Å of vacuum between its images, keeping its symmetry, and wasn't tested for distortions or unstable vibrations. Its cell is converged to about 0.3% by its stress, with any steps made between relaxations in fixed cells.", "The space group and the ground state are the bulk crystal's, as are the sizes of the errors in the later notes, though their warnings about the method hold for the layer too.", "The remaining notes are on the crystal's structure and ground state.", "The gap of a halide in r²SCAN+rVV10 is typically 25 to 35% too narrow, by our tests.", "With spin–orbit coupling a gap in r²SCAN+rVV10 is usually too narrow, so it needn't be nearer the real one than the gap without."], "caution": "Some of these results are doubtful; see the notes after them.", "structure": {"free_layer": {"layer_group_in_its_standard_setting": "p-3m1", "cell": {"a": 4.22, "b": 4.22, "gamma": 120.0}, "columns": ["element", "x", "y", "height_Å"], "atoms": [["Ge", 0.0, 0.0, 0.0], ["I", 0.6667, 0.3333, -1.75], ["I", 0.3333, 0.6667, 1.75]], "relaxed_in": "r²SCAN+rVV10"}, "bulk_crystal": {"cell": {"a": 4.22, "c": 13.831}, "sites": [["Ge", "2b", "1/3", "2/3", 0], ["I", "2a", 0, 0, 0.1265], ["I", "2b", "1/3", "2/3", 0.3735]], "relaxed_in": "r²SCAN+rVV10", "starting_structure": "a calculated one from the Materials Cloud three-dimensional crystals database, as copied in the data set Massive Atomic Diversity"}}, "values": {"exfoliation_energy_meV_per_Å2": 13.5, "exfoliation_energy_meV_per_atom": 69, "layer_band_gap_eV": 2.42, "layer_gap_is_direct": false, "layer_least_direct_gap_eV": 2.76, "layer_valence_top_at": "a point 0.3 of the way from Γ to K", "layer_conduction_bottom_at": "Γ", "layer_band_gap_hse06_eV": 2.8, "layer_band_gap_with_spin_orbit_eV": 2.29, "layer_ionisation_energy_eV": 6.01, "layer_electron_affinity_eV": 3.59, "layer_magnetic_order": "none", "layer_thickness_between_outermost_nuclei_Å": 3.5, "layer_strain_when_freed_percent": 0.0, "layer_spacing_in_the_crystal_Å": 6.92, "shortest_contact_between_layers_Å": 4.2}, "ground_state": {"method": "r²SCAN+rVV10", "program": "dft", "energy_above_hull_meV_per_atom": 0, "magnetic_order": "none"}, "notes_on_the_results": {"notes": ["Where the edges lie is less sure than the gap, since other valleys may come close.", "In HSE06, by the DFT code, at the same positions and without spin–orbit coupling, the layer's gap is 2.80 eV, indirect by 0.40 eV. The crystal's gap in HSE06 is 2.59 eV.", "In the DFT code's r²SCAN+rVV10, the layer's gap is 2.29 eV with spin–orbit coupling and 2.42 eV without."]}, "run_times": {"this_property": ["r²SCAN+rVV10 single point, 5 runs: from 6 s (3 atoms, 36 k-points, cell with vacuum) to 14 s (6 atoms, 72 k-points) on 4 vCPUs (AMD EPYC), summing to 43 s.", "r²SCAN+rVV10 relaxation in a fixed cell, 2 runs (3 atoms, 36 k-points, cell with vacuum): 7 s (2 steps) and 7 s (3 steps) on 4 vCPUs (AMD EPYC).", "r²SCAN+rVV10 single point with band energies, 6 runs (3 atoms, 36 k-points, cell with vacuum): from 7 s (bands at 19 k-points) to 13 s (bands at 51 k-points) on 4 vCPUs (AMD EPYC), summing to 62 s.", "HSE06 single point with band energies, 2 runs: 14 s (3 atoms, 36 k-points, bands at 4 k-points, cell with vacuum) and 35 s (6 atoms, 72 k-points, bands at 1 k-point) on 16 vCPUs (AMD EPYC).", "r²SCAN+rVV10+SOC single point with band energies (3 atoms, 36 k-points, bands at 12 k-points, cell with vacuum): 18 s on 4 vCPUs (AMD EPYC).", "r²SCAN+rVV10+SOC single point with band energies (3 atoms, 36 k-points, with a search for the band edges over many further k-points, cell with vacuum): 10 s on 16 vCPUs (AMD EPYC).", "Together these used 25 vCPU-minutes."]}}